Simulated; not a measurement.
{"formula": "CsY(SeO4)2", "space_group": "P-3", "property": "refractive index and optical absorption", "method": {"name": "r²SCAN by independent particles, moved to HSE06's gap, without excitons, local fields, phonons or spin–orbit coupling", "program": "dft", "known_error": "In our tests on 54 crystals with direct gaps over 1.2 eV, it missed the refractive index measured below the gap by 3% on average, while Abbe numbers were about a quarter too high, and absorption near the edge was often only half the measured."}, "notes": ["The onsets share the error of HSE06's gap. In our tests on 19 crystals other than halides to which it gave over 6 eV, HSE06 missed the measured gap, mostly an edge of absorption, by 0.65 eV on average, and was usually too narrow.", "The remaining notes are on the crystal's structure and ground state.", "The gap in r²SCAN is typically 20 to 30% too narrow, by our tests."], "structure": {"cell": {"a": 5.448, "c": 8.954}, "sites": [["Cs", "1a", 0, 0, 0], ["Y", "1b", 0, 0, 0.5], ["Se", "2d", "1/3", "2/3", 0.283], ["O", "2d", "1/3", "2/3", 0.1026], ["O", "6g", 0.0812, 0.3593, 0.3474]], "relaxed_in": "r²SCAN", "starting_structure": "a calculated one from the Alexandria database"}, "values": {"refractive_index_at_long_wavelengths": 1.61, "electronic_permittivity": 2.59, "refractive_index_at_589_nm": 1.63, "refractive_index_at_589_nm_by_polarisation": {"across c": 1.62, "along c": 1.64}, "birefringence_at_long_wavelengths": 0.019, "birefringence_at_589_nm": 0.019, "abbe_number": 56, "onset_of_direct_absorption_at_1_per_μm_eV": 6.78, "onset_above_band_gap_eV": 0.5, "onset_of_direct_absorption_at_10_per_μm_eV": 7.31, "direct_absorption_at_589_nm_per_μm": 0, "efficiency_of_an_ideal_solar_cell_0.5_μm_thick_by_direct_absorption_percent": 0.0}, "ground_state": {"method": "r²SCAN", "program": "dft", "energy_above_hull_meV_per_atom": 0, "magnetic_order": "none"}, "notes_on_the_results": {"notes": ["Every transition is moved up by 1.27 eV, which makes the least direct gap 6.29 eV, as in HSE06. That is also its band gap, to within 0.02 eV.", "The transition across r²SCAN's least direct gap, at Γ, is forbidden or nearly so: its Kane energy 2|p|²/m is under 0.01 eV. The first transition at that point whose mean Kane energy is 1 eV or more lies 0.97 eV higher.", "Direct absorption that is under 1 per μm, but can still matter in a thick piece, begins at the least direct gap of 6.29 eV.", "The polarisations' onsets lie close together: their spread, from where one reaches 1 per μm to where all do, is 0.02 eV.", "Up to 13 eV, the mean ε₂, smoothed by 0.1 eV, has 5 peaks, of which the lowest in energy and the most prominent are 2.5 at 8.0 eV, 2.7 at 8.7 eV, 3.5 at 10.0 eV and 2.8 at 11.8 eV."]}, "run_times": {"this_property": ["HSE06 single point with band energies (12 atoms, 24 k-points, bands at 1 k-point): 11 s on 16 vCPUs (AMD EPYC).", "r²SCAN single point with independent-particle optics (12 atoms, 81 k-points, 101 bands, k·p interpolation between the k-points): 22 s on 4 vCPUs (AMD EPYC).", "r²SCAN single point with independent-particle optics (12 atoms, 81 k-points, 1 k-point for the optics, 32 empty bands): 8 s on 4 vCPUs (AMD EPYC).", "Together these used 4.9 vCPU-minutes."]}}